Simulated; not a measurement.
{"formula": "C13H8N4O", "space_group": "P-1", "property": "refractive index and optical absorption", "method": {"name": "r²SCAN+rVV10 by independent particles, moved to HSE06's gap, without excitons, local fields, phonons or spin–orbit coupling", "program": "dft", "known_error": "In our tests on three crystals of molecules or rare-gas atoms the refractive index was 6 to 9% too high, partly because their relaxed cells are denser than the measured ones."}, "notes": ["Local fields, which are strong in a molecule or a molecular ion, would lower the index most along its bonds, and can halve the birefringence, though they hardly changed a carbonate's.", "The onsets rest on HSE06's gap, which is too narrow in such crystals, and leave out excitons, which lower a real edge and so take back much of that error, or reverse it. In our two tests, that gap lay 0.3 and 0.4 eV above the measured edge of absorption.", "Coordinates of k are in the reciprocal axes of the conventional cell.", "The remaining notes are on the crystal's structure and ground state.", "In a crystal of molecules, the gap in r²SCAN+rVV10 was typically 35 to 45% narrower than by G₀W₀ in our tests."], "values": {"refractive_index_at_long_wavelengths": 1.8, "electronic_permittivity": 3.24, "refractive_index_at_589_nm": 1.85, "refractive_index_at_589_nm_by_polarisation": {"at 46° from b": 1.59, "at 32° from c": 1.93, "at 29° from a": 1.99}, "birefringence_at_long_wavelengths": 0.364, "birefringence_at_589_nm": 0.407, "abbe_number": 24, "onset_of_direct_absorption_at_1_per_μm_eV": 4.34, "onset_above_band_gap_eV": 0.11, "onset_of_direct_absorption_at_10_per_μm_eV": 4.61, "direct_absorption_at_589_nm_per_μm": 0, "efficiency_of_an_ideal_solar_cell_0.5_μm_thick_by_direct_absorption_percent": 0.0}, "structure": {"cell": {"a": 5.536, "b": 7.994, "c": 12.122, "alpha": 104.04, "beta": 90, "gamma": 96.26}, "sites": [["C", "2i", 0.0202, 0.3338, 0.0954], ["C", "2i", 0.0806, 0.8693, 0.2174], ["C", "2i", 0.1551, 0.193, 0.2435], ["C", "2i", 0.1862, 0.0058, 0.1654], ["C", "2i", 0.1961, 0.3283, 0.1765], ["C", "2i", 0.279, 0.1697, 0.4408], ["C", "2i", 0.2851, 0.6264, 0.5687], ["C", "2i", 0.3236, 0.2366, 0.3456], ["C", "2i", 0.3301, 0.6981, 0.4764], ["C", "2i", 0.4097, 0.439, 0.1887], ["C", "2i", 0.439, 0.9858, 0.1381], ["C", "2i", 0.4493, 0.2031, 0.5297], ["C", "2i", 0.4606, 0.657, 0.6549], ["H", "2i", 0.0341, 0.819, 0.7308], ["H", "2i", 0.0832, 0.9903, 0.0859], ["H", "2i", 0.1085, 0.0903, 0.4442], ["H", "2i", 0.1204, 0.543, 0.5749], ["H", "2i", 0.1953, 0.6748, 0.4078], ["H", "2i", 0.3507, 0.5887, 0.0772], ["H", "2i", 0.3671, 0.3691, 0.8498], ["H", "2i", 0.4103, 0.1519, 0.6035], ["O", "2i", 0.4099, 0.5712, 0.7395], ["N", "2i", 0.0129, 0.232, 0.7384], ["N", "2i", 0.128, 0.6685, 0.9732], ["N", "2i", 0.3592, 0.025, 0.8822], ["N", "2i", 0.4647, 0.5654, 0.1363]], "relaxed_in": "r²SCAN+rVV10", "starting_structure": "a measured one from the Crystallography Open Database"}, "ground_state": {"method": "r²SCAN+rVV10", "program": "dft", "energy_above_hull_meV_per_atom": 310, "magnetic_order": "none"}, "notes_on_the_results": {"notes": ["Every transition is moved up by 0.85 eV, which makes the least direct gap 4.25 eV, as in HSE06. The band gap in HSE06 is 4.22 eV, and without phonons nothing is absorbed between the two.", "The transition across r²SCAN+rVV10's least direct gap, at the zone-boundary point k = (0, 0.5, −0.5), is forbidden or nearly so: its Kane energy 2|p|²/m is under 0.01 eV. The first transition at that point whose mean Kane energy is 1 eV or more lies 0.99 eV higher.", "Some polarisation reaches 1 per μm at 4.28 eV, and at 4.59 eV all of them do, a spread of 0.31 eV. The first polarisation lies at 39° from a and the last at 49° from a, 85° apart.", "Up to 11 eV, the mean ε₂, smoothed by 0.1 eV, has peaks of 5.0 at 5.9 eV and 3.4 at 9.0 eV.", "The remaining notes are on the crystal's structure and ground state.", "Its volume ends 7% smaller than in the measured structure from which it began. The calculation leaves out thermal and zero-point expansion."]}, "run_times": {"this_property": ["HSE06 single point with band energies (52 atoms, 12 k-points, bands at 4 k-points): 41 s on 16 vCPUs (Intel Xeon).", "r²SCAN+rVV10 single point with independent-particle optics (52 atoms, 36 k-points, 18-point k-mesh for the optics, 212 bands, k·p interpolation between the k-points): 59 s on 16 vCPUs (Intel Xeon).", "r²SCAN+rVV10 single point with independent-particle optics (52 atoms, 36 k-points, 1 k-point for the optics, 73 empty bands): 50 s on 16 vCPUs (Intel Xeon).", "Together these used 40 vCPU-minutes."]}}